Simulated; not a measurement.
{"fragment": "CHC", "formula": "C2H", "covered_by": "N*, 6 in the cell, or 5.8 a nm²", "face": "Ir(111)", "about": "Part of a network of reactions for the thermal atomic layer deposition of Ir on itself. The slab was cut from the crystal at rev-vdW-DF2's lattice (a = 3.859 Å), and is 11.1 Å thick, with its lowest 67% of atoms held. In rev-vdW-DF2's tests of this slab with Cl, CO and an adatom, a finer k-mesh than the energies' moved an energy of adsorption by up to 0.02 eV (1.0%), a wider cell (where the site was the same) by 0.05 eV (2.3%), and more held layers by 0.06 eV (2.9%), where the percentages are of those energies' mean size.", "method": "Plane-wave PAW DFT in our DFT code. rev-vdW-DF2 made the structures and vibrations, from starts that learned potentials proposed, and r²SCAN+rVV10, optB88-vdW and RPBE are single points on those structures. optB88-vdW is close kin to rev-vdW-DF2, so their agreement shows little. RPBE has no dispersion, so it binds large fragments too weakly, to the slab and to each other. A star marks what is adsorbed. Energies are electronic, with no zero-point energy unless they say so. PET-MAD ran with D3 dispersion. The slab is Ir96, with its lowest 64 atoms held, in a cell of 1.03 nm² by 27.5 Å, with a dipole correction. Its k-mesh is 2×2 shifted for structures and 3×3 shifted for energies, which are extrapolated from a Gaussian smearing of 0.2 eV. Each energy had a search for lower electronic states. rev-vdW-DF2's also tested for a magnet, and the other methods have spin only where it found one. In a bond or a structure the slab's atoms are marked (s) and the layer's (l), and z is from the slab's highest atom under the layer alone. Atoms count as bonded within 1.22 times the sum of their covalent radii plus 0.1 Å, and hollows of different stacking aren't told apart. Wavenumbers are with the slab held still, so by the reduced mass the stretch of a bond to one of its atoms is too low, by up to about half where that atom is much the lighter. The layer is held still too, so the stretch of a heavy atom's bond to one of its light atoms can be several times too low. The layer's copies are spectators, and whatever the equation names is added to them. Every structure has that same count, which stay whole on the slab but are arranged anew, and its energy is taken against the layer alone, as its own search arranged it, which needn't be the lowest way. What is added can squeeze the spectators into the rest of a small cell, which can cost more than on a wide face at this coverage. Only a metal atom that is added, bare or in a complex, may bond to spectators, and not if one of its ligands is their like. Any other bond to one counts as another species, and so as another step. Whether such a layer would form, or last at a process's temperature, isn't tested here.", "the_layer_alone_in_rev-vdW-DF2": {"copies_by_their_bonds": {"N to 3 Ir": 6}}, "known_errors": ["Against 9 binding energies of H, O and small molecules on Ru, Rh and Ir, derived from measurements, the mean absolute error was 0.33 eV (29% of the mean size) in rev-vdW-DF2, 0.49 (43%) in r²SCAN+rVV10, 0.33 (29%) in optB88-vdW and 0.29 (25%) in RPBE. In rev-vdW-DF2, all of them were too strong. RPBE's error is mostly that of NH₃ and two alkanes, which it binds too weakly or not at all. In rev-vdW-DF2, 7 differences between them of over 0.2 eV (0.61 on average) were 25% off, and 100% had the right sign. So rev-vdW-DF2 missed our pass mark (0.2 eV and 25%, with differences under 50% off and 85% right in sign). Trends between faces are barely tested. No measured case had a halogen, a precursor or a large ligand, or was on Mo or a compound.", "That check is of clean faces. Among spectators only two values were checked, water's binding among O on Ru and CO's barrier to burning among O on Rh (with 0.44 of a layer, against the measured 0.5), and the mean absolute error was 0.18 eV (20% of the mean size) in rev-vdW-DF2, 0.33 (37%) in r²SCAN+rVV10, 0.18 (21%) in optB88-vdW and 0.27 (30%) in RPBE. These are too few for a pass.", "A lower arrangement may exist. A fragment that is no step's reactant has seldom had such a start.", "Of 161 random states and tops on covered faces, a search twice as long from another seed found one lower by over 0.1 eV for 29 (18%), by 1.12 eV at most, and only a higher one for 25. It found one for 1 of the 2 that had none.", "In 14 random cases with no spin in the narrower cells, VASP's r²SCAN+rVV10 gave the saddles' heights over their two ends within 0.008 eV of this program's on average (1.0% of their mean size), and 0.04 eV at worst."], "search": "The learned potential PET-MAD relaxed 72 starts, and then 32 changes to the lowest. Some were set aside, as it bonded to a spectator (7 starts). Another learned potential relaxed the lowest again. DFT relaxed 5 of the proposed structures.", "reaction": "2 CH4(g) → CHC* + 3.5 H2(g)", "its_energy_eV": {"covered": {"rev-vdW-DF2": 3.54, "r²SCAN+rVV10": 3.71, "optB88-vdW": 3.63, "RPBE": 4.24, "range": "0.70 eV, 19% of their mean size (0.17 eV without RPBE)", "signs": "agree"}, "clean": {"rev-vdW-DF2": 2.51, "r²SCAN+rVV10": 2.61, "optB88-vdW": 2.62, "RPBE": 3.21}}, "rise_from_the_clean_face_eV": {"rev-vdW-DF2": 1.03, "r²SCAN+rVV10": 1.1, "optB88-vdW": 1.01, "RPBE": 1.03, "range": "0.09 eV, 9% of their mean size (0.09 eV without RPBE)", "signs": "agree"}, "in_rev-vdW-DF2": {"bonded": "C to 3 Ir; C to 2 Ir", "bonded_on_the_clean_face": "C to 3 Ir; C to 2 Ir", "bonds_to_the_slab_Å": {"C1–Ir(s)": [1.91, 2.25, 2.26], "C2–Ir(s)": [2.12, 2.22]}, "own_bonds_Å": {"C1–C2": 1.34, "C2–H3": 1.09}, "bader_charge_e": -0.34, "bader_charges_e": {"C1": -0.31, "C2": -0.2, "H3": 0.17}, "work_function_eV": {"the_layer_alone": 6.12, "with_it": 5.74}, "wavenumbers_cm-1": "246 268 290 435 525 726 877 1471 3160", "to_the_nearest_spectators_Å": ["C2–N(l) 3.06", "C2–N(l) 3.35", "C1–N(l) 3.94"], "structure_Å": "C1 0.00 0.00 1.29; C2 -1.05 -0.74 1.66; H3 -1.60 -1.04 2.55; Ir(s) 1.10 0.72 -0.10; Ir(s) -1.78 0.58 0.03; Ir(s) -0.39 -1.72 -0.11; N(l) -3.16 1.43 1.19; N(l) -3.19 -3.25 1.07; N(l) 2.27 -3.21 1.05"}, "run_times": ["a search for a fragment's layers with the learned potential PET-MAD (116 atoms): 1,474 s on 16 vCPUs (AMD EPYC).", "anneals by molecular dynamics, and relaxations with a learned potential, and not DFT (102 atoms): 120 s on one shared H100.", "relaxations with a learned potential, and not DFT, 2 runs (102 to 105 atoms): 1 to 2 s each on one shared H100.", "rev-vdW-DF2 relaxation of a slab in our DFT code, 10 runs (102 to 105 atoms): 78 to 222 s each on 16 vCPUs (AMD EPYC, Intel Xeon).", "rev-vdW-DF2 single point on a slab in our DFT code, with a search for lower electronic states, 4 runs (102 to 105 atoms): 48 to 1,539 s each on 16 vCPUs (AMD EPYC, Intel Xeon).", "a search for a fragment's poses with the learned potential PET-MAD (99 atoms): 126 s on 16 vCPUs (AMD EPYC).", "a search for a fragment's poses among spectators with the learned potential PET-MAD (105 atoms): 328 s on 16 vCPUs (AMD EPYC).", "r²SCAN+rVV10 single point on a slab in our DFT code, with a search for lower electronic states, 2 runs (102 to 105 atoms): 267 to 274 s each on 16 vCPUs (AMD EPYC).", "optB88-vdW single point on a slab in our DFT code, with a search for lower electronic states, 2 runs (102 to 105 atoms): 79 to 83 s each on 16 vCPUs (AMD EPYC).", "RPBE single point on a slab in our DFT code, with a search for lower electronic states, 2 runs (102 to 105 atoms): 47 to 167 s each on 16 vCPUs (AMD EPYC, Intel Xeon).", "rev-vdW-DF2 force constants of an adsorbate by finite differences in our DFT code (105 atoms): 1,319 s on 16 vCPUs (Intel Xeon)."]}